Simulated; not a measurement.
{"formula": "ZnV3O8", "space_group": "Cm", "property": "lattice thermal conductivity", "of": {"temperature_K": 300}, "method": {"name": "harmonic phonons by finite displacements in r²SCAN+U", "program": "Our DFT code for the forces and phonopy 4.13 for the interpolation, with our own scripts for the force constants and sums", "known_error": "In our tests of r²SCAN, 11 of 136 crystals with a measured structure had an imaginary mode, and in 7 crystals whose lowest mode was at 20i to 73i cm⁻¹, VASP's lay within 9 cm⁻¹ of it."}, "notes": ["The remaining notes are on the crystal's structure and ground state.", "r²SCAN+U can choose the wrong magnetic order, or give one to a crystal that really has none.", "A U can give moments to a compound with one d electron that really has none, as it does the metal SrVO₃, and VO₂, whose ions really pair."], "caution": "The crystal's structure or ground state is in some doubt; see the notes after the results.", "structure": {"cell": {"a": 12.074, "b": 3.658, "c": 6.478, "beta": 106.25}, "sites": [["Zn", "2a", 0, 0, 0], ["V", "2a", 0.101, 0, 0.5708], ["V", "2a", 0.2969, 0, 0.0177], ["V", "2a", 0.4005, 0, 0.5886], ["O", "2a", 0.0706, 0, 0.312], ["O", "2a", 0.1527, 0, 0.9408], ["O", "2a", 0.2511, 0, 0.6509], ["O", "2a", 0.339, 0, 0.3082], ["O", "2a", 0.4421, 0, 0.922], ["O", "2a", 0.566, 0, 0.6085], ["O", "2a", 0.8179, 0, 0.0102], ["O", "2a", 0.9429, 0, 0.6265]], "relaxed_in": "r²SCAN+U (U = 1 eV on V)", "starting_structure": "a calculated one from the Alexandria database"}, "values": {"conductivity_W_per_m_K": null}, "ground_state": {"method": "r²SCAN+U", "program": "our DFT code", "energy_above_hull_meV_per_atom": 62, "magnetic_order": "ferromagnetic", "kind_of_order_is_decided_in_this_method": false}, "notes_on_the_results": {"notes": ["No conductivity was calculated, since the Boltzmann equation needs every phonon to be real.", "There are imaginary modes at 5 of the 6 wavevectors that were calculated. The lowest calculated mode is 310i cm⁻¹ at Γ. It has 67% of its kinetic energy on V and 33% on O, and moves the atoms mostly along b. So the crystal, as calculated, would distort at 0 K.", "The remaining notes are on the crystal's structure and ground state.", "The crystal lies 62 meV per atom above another structure of this formula, a measured one (COD 1525827) in space group Iba2.", "The magnetic order is undecided, since the lowest states are too close to rank with confidence."]}, "run_times": {"this_property": ["Our DFT code, r²SCAN+U single point, 193 runs (spin-polarised): from 33 s (12 atoms, 432 k-points) to 2.8 min (24 atoms, 216 k-points) on 16 vCPUs, summing to 4.4 h.", "Our DFT code, PBEsol+U single point, 5 runs (12 atoms, spin-polarised): from 8 s (36 k-points, light settings) to 36 s (288 k-points) on 4 vCPUs (AMD EPYC), summing to 80 s.", "Our DFT code, PBEsol+U search for the lowest filling of the orbitals, 2 runs (12 atoms, 16 k-points, spin-polarised, light settings): 9 to 25 s each on 4 vCPUs (AMD EPYC).", "Our DFT code, PBEsol+U relaxation (12 atoms, 128 k-points, spin-polarised, 7 steps): 21 s on 16 vCPUs (AMD EPYC).", "Our DFT code, PBEsol+U single point with band energies, 2 runs (12 atoms, 288 k-points, spin-polarised): 17 s (bands at 56 k-points) and 27 s (bands at 284 k-points) on 16 vCPUs (AMD EPYC).", "Our DFT code, PBEsol+U DFPT permittivity and Born charges with their ground state (12 atoms, 288 k-points, further k-points of its own for the field's response, spin-polarised): 1.8 min on 16 vCPUs (Intel Xeon).", "phonopy, phonon spectrum and thermal properties from given force constants (12 atoms): 6 s on 4 vCPUs (AMD EPYC).", "phonopy, phonon density of states from given force constants (12 atoms): 3 s on 4 vCPUs (AMD EPYC).", "Together these used 71 vCPU-hours."]}}